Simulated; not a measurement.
{"formula": "La2NiGe", "space_group": "P2_1/m", "property": "electric field gradients and quadrupole couplings", "method": {"name": "r²SCAN", "program": "our DFT code", "known_error": "In our tests on 74 crystals, 83 quadrupole couplings of various elements lay typically 10% from the measured ones, and within 25% four times in five, though small ones can be far off."}, "notes": ["The gradients are for atoms at rest. Vzz is the tensor's principal value of largest size. A coupling is the size of eQVzz/h, for the isotope's tabulated quadrupole moment Q (Stone, IAEA, INDC(NDS)-0833, 2021). A site's number counts its element's sites in the structure's order.", "The gradient at Ni is less sure than the known error says. In our repeats of gradients over 0.3 × 10²¹ V/m² that passed our other checks, our DFT code's and VASP's sizes differed by over a quarter at 17 of 48 sites of Ni and 12 of 44 of Ir, against 4% of all others."], "caution": "Some of these results are doubtful; see the notes after them.", "values": {"sites": {"La1": {"Vzz_1e21_V_per_m2": 7.5, "asymmetry": 0.32, "Vzz_axis": "towards a neighbouring Ni", "isotope": "139La", "quadrupole_coupling_size_MHz": 37.4, "highest_NQR_line_MHz": 7.92}, "La2": {"Vzz_1e21_V_per_m2": 12.8, "asymmetry": 0.53, "Vzz_axis": "at 22° to its shortest bond (to Ni)", "isotope": "139La", "quadrupole_coupling_size_MHz": 63.9, "highest_NQR_line_MHz": 13.3}, "Ni": {"Vzz_1e21_V_per_m2": 8.41, "asymmetry": 0.8, "isotope": "61Ni", "quadrupole_coupling_size_MHz": 33.0, "highest_NQR_line_MHz": 18.1}, "Ge": {"Vzz_1e21_V_per_m2": -1.61, "asymmetry": 0.92, "isotope": "73Ge", "quadrupole_coupling_size_MHz": 7.63, "highest_NQR_line_MHz": 1.18}}}, "structure": {"cell": {"a": 6.105, "b": 4.349, "c": 8.197, "beta": 109.51}, "sites": [["La", "2e", 0.2287, 0.25, 0.4105], ["La", "2e", 0.2369, 0.25, 0.9555], ["Ni", "2e", 0.5481, 0.25, 0.7673], ["Ge", "2e", 0.6722, 0.25, 0.2952]], "relaxed_in": "r²SCAN", "starting_structure": "a calculated one from the Alexandria database"}, "ground_state": {"method": "r²SCAN", "program": "our DFT code", "energy_above_hull_meV_per_atom": 73, "magnetic_order": "none"}, "notes_on_the_results": {"notes": ["At Ni and Ge, a coarser mesh of k-points may change the gradient by up to a quarter, or by 0.04 × 10²¹ V/m² where it is small.", "Where the asymmetry is near 1, Vzz's sign and axis say little.", "The remaining notes are on the crystal's structure and ground state.", "Another structure of this formula, one built by analogy with a form of La₂NiBi, in space group Pnma, lies 72 meV per atom below the crystal."]}, "run_times": {"this_property": ["Our DFT code, r²SCAN single point with electric field gradients, 2 runs (8 atoms): 24 s (960 k-points) and 35 s (1,920 k-points) on 16 vCPUs (AMD EPYC)."]}}